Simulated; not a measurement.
{"formula": "Cu2CdSiTeS3", "space_group": "Cm", "property": "surface energy and band edges", "of": {"face": "(1 1 0)", "terminations": ["half a plane of Cd, with Te at 0.72 Å beneath it as cut", "half a plane of Cd, with S at 0.72 Å beneath it as cut"]}, "method": {"name": "r²SCAN on a slab, with HSE06 for the band edges that are marked so", "program": "dft", "known_error": "In our tests on ten faces, ionisation energies were on average 0.4 eV off in HSE06 and 0.8 in r²SCAN, and up to 1.1 and 1.7 too low (MgO), and seven faces' affinities 0.3 and 0.4 eV off on average, and up to 0.9 and 1.2; the surface energy is untested."}, "notes": ["The cut leaves half of one plane on each side, and a face that ends in a whole plane can have very different values.", "The cut breaks 4.5 Cd–S (2.55 to 2.60 Å), 3.0 Cu–S (2.33 Å), 3.0 Cu–Te (2.57 Å) and 1.5 Cd–Te (2.77 Å) bonds per nm², for the two new faces together.", "The slab's two sides differ, so its energy and stress are their means, and any pair of numbers is in the order of the terminations.", "The slab is bare and stoichiometric. A learned potential (PET-OMat) chose its cut and starting positions, from which r²SCAN relaxed it, with its middle held. A reconstruction may have been missed.", "The values leave out spin–orbit coupling.", "The remaining notes are on the crystal's structure and ground state.", "r²SCAN puts Cu's and Ag's filled d levels too high, so such a compound's gap is typically 0.6 to 1.1 eV too narrow, and can close."], "caution": "Some of these results are doubtful; see the notes after them.", "structure": {"cell": {"a": 7.997, "b": 7.938, "c": 6.551, "beta": 125.76}, "sites": [["Cu", "4b", 0, 0.2243, 0], ["Cd", "2a", 0.4897, 0, 0.4568], ["Si", "2a", 0.9613, 0, 0.4619], ["Te", "2a", 0.3454, 0, 0.7517], ["S", "2a", 0.8821, 0, 0.7249], ["S", "4b", 0.3495, 0.2834, 0.2149]], "relaxed_in": "r²SCAN", "starting_structure": "a calculated one from the Open Quantum Materials Database", "slab": {"atoms": 64, "thickness_A": 20.1, "surface_cell": {"a": 6.64, "b": 10.26, "gamma": 80.6}}}, "values": {"mean_surface_energy_J_per_m2": 0.43, "ionisation_energy_eV": [4.59, 5.22], "electron_affinity_eV": [3.57, 4.2], "ionisation_energy_hse06_eV": [5.05, 5.77], "electron_affinity_hse06_eV": [3.34, 4.06], "mean_tensile_surface_stress_averaged_over_directions_N_per_m": 0.5, "outer_atoms_move_out_from_slab_middle_A": [{"Cd": -0.83}, {"Cd": -1.36}]}, "ground_state": {"method": "r²SCAN", "program": "dft", "energy_above_hull_meV_per_atom": 58, "magnetic_order": "none"}, "notes_on_the_results": {"notes": ["Relaxing moves Cd atoms by up to 1.4 Å, so the values are of a face that has rearranged, and may no longer end as it was cut."]}, "run_times": {"this_property": ["The learned potential PET-OMat, first guess at the structure, which DFT may not use (8 atoms): 11 s on 4 vCPUs (AMD EPYC).", "The learned potential PET-OMat, screening and relaxations of candidate slabs, 4 runs (at most 128 atoms): from 70 s (1 face) to 6.1 min (13 faces) on 16 vCPUs (AMD EPYC), summing to 11 min.", "r²SCAN single point, 10 runs: from 8 s (8 atoms, 64 k-points) to 87 s (32 atoms, 8 k-points, cell with vacuum) on 4 vCPUs, summing to 6.6 min.", "r²SCAN single point, 15 runs: from 17 s (48 atoms, 4 k-points, cell with vacuum) to 7.8 min (80 atoms, 48 k-points, cell with vacuum) on 16 vCPUs, summing to 35 min.", "r²SCAN single point (48 atoms, 15 k-points, cell with vacuum): 4 s on one H100 GPU.", "r²SCAN relaxation in a fixed cell, 4 runs (cell with vacuum): from 38 s (48 atoms, 6 k-points, 7 steps) to 3.8 min (64 atoms, 12 k-points, 7 steps) on 16 vCPUs, summing to 7.0 min.", "r²SCAN relaxation in a fixed cell, 2 runs (6 k-points, cell with vacuum, 7 steps): 65 s (32 atoms) and 2.4 min (48 atoms) on 4 vCPUs.", "r²SCAN single point with band energies, 3 runs (cell with vacuum): from 1.9 min (48 atoms, 8 k-points, bands at 22 k-points) to 4.5 min (80 atoms, 6 k-points, bands at 17 k-points) on 16 vCPUs (Intel Xeon), summing to 9.8 min.", "r²SCAN single point with band energies, 2 runs (8 atoms, bands at 1 k-point): 8 s (45 k-points) and 12 s (100 k-points) on 4 vCPUs (Intel Xeon 6975P-C).", "HSE06 single point with band energies (8 atoms, 100 k-points, bands at 2 k-points): 28 s on 16 vCPUs (AMD EPYC).", "HSE06 single point, 3 runs (cell with vacuum): from 94 s (48 atoms, 4 k-points) to 4.7 min (48 atoms, 6 k-points) on 16 vCPUs (Intel Xeon), summing to 7.8 min.", "Together these used 20 vCPU-hours and 4 s of an H100.", "These runs were for 5 cuts of its faces together."]}}